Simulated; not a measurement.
{"formula": "Ga3BN4", "space_group": "Cm", "property": "spin–orbit splittings at the band edges", "method": {"name": "r²SCAN with spin–orbit coupling", "program": "dft", "known_error": "In our tests on 11 semiconductors with no atom heavier than tellurium, r²SCAN's split-off energies were typically 5% under the measured ones (in Carrier and Wei, arXiv:cond-mat/0403409), while its gaps are usually too narrow, and its spin splittings have had only one test against measurement (Sakano et al., arXiv:1205.3005)."}, "notes": ["The bands, and so the gap, were made self-consistent with spin–orbit coupling, with no atom moved.", "The remaining notes are on the crystal's structure and ground state.", "The gap in r²SCAN is typically 20 to 30% too narrow, by our tests."], "caution": "The crystal's structure or ground state is in some doubt; see the notes after the results.", "structure": {"cell": {"a": 11.122, "b": 3.045, "c": 5.264, "beta": 117}, "sites": [["Ga", "2a", 0, 0, 0], ["Ga", "2a", 0.2404, 0, 0.5795], ["Ga", "2a", 0.4822, 0, 0.4809], ["B", "2a", 0.7351, 0, 0.0501], ["N", "2a", 0.0517, 0, 0.3894], ["N", "2a", 0.2871, 0, 0.256], ["N", "2a", 0.5748, 0, 0.8993], ["N", "2a", 0.8011, 0, 0.8373]], "relaxed_in": "r²SCAN", "starting_structure": "an ordered model of a disordered alloy, made by putting other elements into a structure from the Materials Project or the Crystallography Open Database and relaxing it with the learned potential PET-OMat"}, "values": {"r²SCAN_gap_without_the_coupling_eV": 2.77, "r²SCAN_gap_with_the_coupling_eV": 2.77, "valence_top_at": "Γ", "conduction_bottom_at": "Γ", "valence_spin_splitting_meV": 0, "valence_spin_splitting_coefficient_α_eV_Å": "under 0.05", "conduction_spin_splitting_meV": 0, "conduction_spin_splitting_coefficient_α_eV_Å": "under 0.05"}, "ground_state": {"method": "r²SCAN", "program": "dft", "energy_above_hull_meV_per_atom": 271, "magnetic_order": "none"}, "notes_on_the_results": {"notes": ["Without the coupling, neither edge is a threefold level that lies clear of the other bands, so no split-off energy is given.", "Spins at the valence edge: the band's two branches lie within 1 meV of each other. Near Γ they have no splitting that is linear in k, or one with a coefficient under 0.05 eV Å.", "Spins at the conduction edge: the band's two branches lie within 1 meV of each other. Near Γ they have no splitting that is linear in k, or one with a coefficient under 0.05 eV Å.", "The remaining notes are on the crystal's structure and ground state.", "Another structure of this formula, one from the Materials Project in space group P-43m, lies 45 meV per atom below the crystal."]}, "run_times": {"this_property": ["r²SCAN+SOC single point with band energies (8 atoms, 135 k-points, with a search for the band edges over many further k-points): 13 s on 16 vCPUs (AMD EPYC)."]}}